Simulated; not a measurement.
{"formula": "VCrCo2", "space_group": "P4/mmm", "property": "magnetic moments under pressure", "method": {"name": "r²SCAN, from cells of slightly less and more volume with the shape and atoms relaxed, at 0 K", "program": "dft", "known_error": "In our tests of r²SCAN on three strongly magnetic metals, the net moment's fall with pressure was within 12% of the measured one in two of them, but three times too small in YFe₂, and in 29 crystals whose d ln m/d ln V was 1 or more, another meta-GGA found no magnetic order in half, and typically differed by a factor of two in the rest."}, "notes": ["The remaining notes are on the crystal's structure and ground state.", "r²SCAN puts the magnetic metals Cr, Fe and Co too low in energy beside many of their compounds, so one that has been made can seem unstable, most of all where that element is among its competing phases.", "r²SCAN can give a metal moments that are too large, or that the real one lacks, and can choose the wrong order."], "caution": "The crystal's structure or ground state is in some doubt; see the notes after the results.", "structure": {"cell": {"a": 4.044, "c": 2.887}, "sites": [["V", "1a", 0, 0, 0], ["Cr", "1c", 0.5, 0.5, 0], ["Co", "2e", 0, 0.5, 0.5]], "relaxed_in": "r²SCAN", "starting_structure": "a calculated one from the Alexandria database"}, "values": {"log_moment_slope_with_log_volume": 1.37, "hydrostatic_bulk_modulus_GPa": 200}, "ground_state": {"method": "r²SCAN", "program": "dft", "energy_above_hull_meV_per_atom": 52, "magnetic_order": "ferromagnetic"}, "notes_on_the_results": {"notes": ["With 2% less and more volume (steps of 0.02 in ln V), and the shape and atoms relaxed, in the same magnetic order, the pressure changes by +4.22 and −3.78 GPa, which is a bulk modulus of 200 GPa. Each 1% of volume changes a by 0.33% and c by 0.35%.", "The integral of the spin density's size, which is 1.44 μB per atom, changes by −2.42% when squeezed and by +3.06% when stretched, so d ln m/d ln V is 1.37. The net moment changes by −0.002 and −0.004 μB per formula unit.", "The remaining notes are on the crystal's structure and ground state.", "The crystal's relaxation moved far from the starting structure."]}, "run_times": {"this_property": ["r²SCAN relaxation in a fixed cell, 5 runs (4 atoms, 4,320 k-points, spin-polarised, 1 step): 6 to 27 s each on 16 vCPUs, summing to 72 s."]}}